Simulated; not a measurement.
{"formula": "PbSe", "space_group": "Fm-3m", "property": "the elastic constants, and the bulk, shear and Young's moduli, in a hybrid", "method": {"name": "small strains in a hybrid, starting from the crystal as relaxed in r²SCANh", "program": "dft", "run_in": "r²SCANh", "as_run": ["The DFT code strained the relaxed crystal in r²SCANh. Its stresses are corrected for a coarse k-mesh by runs of r²SCAN."], "in_general": "The crystal is strained slightly along each independent direction, in the hybrid that relaxed it and its own magnetic order. Each cell's atoms are relaxed on a coarse k-mesh, and r²SCAN's change of stress on a fine one corrects for that, except in a magnetic or correlated insulator, or where a strain nearly closes r²SCAN's gap. The moduli are Hill's means at 0 K. The DFT code relaxes the crystal and each strained cell's atoms, and gives the stresses. Our own scripts combine them and fit the constants."}, "notes": ["The DFT code strained the relaxed crystal in r²SCANh. Its stresses are corrected for a coarse k-mesh by runs of r²SCAN."], "values": {"bulk_modulus_in_GPa": 53, "shear_modulus_in_GPa": 30, "Young's_modulus_in_GPa": 77}, "structure": {"cell": {"a": 6.167}, "sites": [["Pb", "4a", 0, 0, 0], ["Se", "4b", 0.5, 0.5, 0.5]], "relaxed_in": "r²SCANh", "starting_structure": "a measured one from the Crystallography Open Database"}, "notes_on_the_results": {"notes": ["Elastic constants in GPa (atoms relaxed under strains of about 1%): C₁₁ = 131, C₁₂ = 13.8, C₄₄ = 18.9.", "A polycrystal, by Hill's mean: bulk modulus 53.0 GPa, shear modulus 30.4 GPa, Young's modulus 76.5 GPa, Poisson's ratio 0.26.", "Held at the hybrid's lattice and not its own, and with its atoms relaxed, r²SCAN gives a bulk modulus of 52.8 GPa and a shear modulus of 29.9 GPa."]}, "run_times": {"this_calculation": ["r²SCAN relaxation in a fixed cell for the elastic constants, 3 runs (2 atoms, 1,024 k-points, 1 step): 5 to 9 s each on 4 vCPUs (AMD EPYC), summing to 22 s.", "r²SCANh relaxation in a fixed cell for the elastic constants, 2 runs (2 atoms, 5×5×5 k-mesh, 1 step): 10 s each on 16 vCPUs (AMD EPYC).", "r²SCAN single point for the elastic constants, 4 runs (2 atoms): from 1 s (5×5×5 k-mesh) to 3 s (1,024 k-points) on 4 vCPUs (AMD EPYC), summing to 9 s.", "Together these used 7.4 vCPU-minutes."]}}